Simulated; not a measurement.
{"material": "amorphous Fe₇₄Zr₁₇C₉", "nominal_atomic_percent": {"C": 9.0, "Fe": 74.0, "Zr": 17.0}, "how_its_cells_were_made": "The learned potential PET-OMat-S 1.0 cooled 4 melts of about 100 atoms (starting temperature 2900 to 3300 K) at 81 to 90 K/ps, with its pressure corrected to DFT's, to 45% of their starting temperature, and then to 300 K in a few ps. VASP, in r²SCAN at one k-point, with collinear spin from a ferromagnetic start, then relaxed each glass's atoms and volume at 0 K. So fast a quench leaves more disorder than a real glass has, and the composition may really crystallise or unmix.", "cell": "Number 1 of 4. One cell's values scatter about the glass's.", "atoms_in_the_cell": {"C": 9, "Fe": 74, "Zr": 17}, "structure": {"method": "A learned potential's quench, relaxed in r²SCAN by VASP.", "cubic_cell_side_angstrom": 10.973, "positions_angstrom": {"C": [[6.74, 3.0, 10.79], [10.08, 1.82, 0.27], [8.58, 6.62, 4.33], [2.09, 3.72, 10.15], [9.44, 3.06, 6.03], [10.9, 2.3, 3.26], [8.22, 0.06, 2.81], [0.04, 9.51, 1.99], [3.05, 8.03, 8.93]], "Fe": [[1.21, 7.09, 6.01], [1.94, 9.48, 1.15], [9.85, 9.55, 9.28], [9.25, 5.65, 10.54], [3.68, 8.97, 10.4], [4.25, 6.51, 9.69], [3.9, 5.55, 6.32], [7.84, 3.86, 9.34], [1.97, 7.15, 10.73], [3.44, 9.59, 3.24], [5.32, 4.06, 10.19], [9.46, 6.11, 2.28], [0.2, 2.98, 5.08], [6.23, 4.8, 5.4], [3.57, 7.54, 1.59], [2.57, 5.29, 2.58], [7.14, 6.2, 3.09], [7.71, 7.29, 1.06], [10.7, 9.38, 5.28], [4.22, 1.85, 8.8], [5.86, 5.6, 7.85], [10.18, 3.16, 9.73], [7.41, 4.49, 1.04], [6.69, 6.11, 10.12], [2.16, 9.35, 5.34], [7.52, 9.89, 6.22], [2.2, 2.63, 3.71], [6.63, 1.65, 9.34], [10.45, 6.24, 4.63], [7.93, 4.0, 6.91], [8.22, 6.03, 8.2], [2.68, 0.32, 10.6], [9.6, 10.63, 7.22], [5.23, 10.76, 9.84], [3.46, 7.44, 4.51], [4.04, 3.5, 1.95], [0.74, 4.99, 9.78], [6.17, 3.94, 3.02], [5.54, 1.66, 0.76], [3.32, 4.44, 8.71], [0.01, 10.93, 0.3], [5.3, 5.83, 1.2], [10.41, 2.19, 7.51], [3.43, 7.81, 6.98], [0.31, 4.45, 3.17], [8.16, 7.96, 9.64], [3.49, 2.59, 10.79], [0.55, 0.29, 8.9], [1.93, 5.07, 4.9], [1.95, 6.48, 8.3], [5.59, 3.32, 7.38], [8.01, 1.63, 7.29], [4.56, 9.4, 5.57], [1.31, 9.15, 9.72], [10.59, 7.13, 8.87], [5.69, 8.12, 2.59], [3.02, 5.04, 0.26], [4.69, 10.12, 1.26], [0.62, 8.97, 7.43], [4.23, 3.63, 4.67], [8.18, 2.04, 0.39], [6.51, 2.42, 5.04], [5.78, 8.23, 0.1], [9.67, 3.75, 1.24], [9.69, 1.13, 2.08], [4.73, 5.75, 3.61], [7.53, 10.34, 8.64], [3.23, 0.89, 1.96], [0.57, 5.64, 1.07], [1.67, 2.37, 8.86], [9.19, 0.99, 9.48], [7.41, 1.9, 2.65], [3.42, 0.56, 4.8], [4.93, 1.78, 3.33]], "Zr": [[10.35, 8.1, 0.46], [6.33, 7.43, 5.29], [1.07, 7.7, 3.14], [8.72, 4.1, 4.1], [6.22, 10.56, 3.68], [0.98, 0.57, 6.25], [8.99, 8.88, 3.25], [0.92, 0.09, 3.27], [5.75, 8.39, 8.24], [1.11, 2.66, 1.08], [5.56, 0.61, 6.83], [9.12, 0.97, 4.81], [10.67, 4.86, 7.14], [3.08, 10.34, 8.0], [7.64, 10.36, 0.59], [9.15, 7.72, 6.5], [2.77, 2.9, 6.6]]}}, "density": {"method": "The volume that VASP's r²SCAN gave after the learned potential's quench.", "known_error": "Against 31 measured amorphous metals it was 3% high on average, and its root-mean-square error in a change was 9%.", "g_per_cm3": 7.28}}